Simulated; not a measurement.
{"material": "amorphous SiO₂/largely crystalline HfO₂ with an oxide layer of Dy, at 3.6×10¹⁴ cations/cm²", "family": "thinner and thicker dipole layers between amorphous silica and largely crystalline hafnia", "design": {"dopant": "Dy", "codopant": null, "share": 50, "cations": 4}, "added_cations_1e14_per_cm2": {"Dy": 3.63}, "method": "Learned potentials made this structure. NEP89 quenched the two films, and PET-MAD relaxed them, and then, with every mass set to 25 u, melted the middle of the stack at 5000 K, held it at 3200 K for 4.5 ps, cooled it to 1400 K in 9 ps and then to 100 K, and relaxed it. r²SCAN in our DFT code at 500 eV (PAW, Γ point, dipole correction) then relaxed it for up to 12 steps, towards 0.12 eV/Å. Atoms tagged 0 stayed where the potentials put them, and those tagged 2 moved as one body. The undoped stacks' and crystalline oxides' values were calculated beforehand in our DFT code, with the same PAW files. A threshold shift is the vacuum step of a blank, which is the same stack with a layer of HfO₂, less this stack's. The learned potential is poor for open 4f shells, so it melted Y in place of Dy, and only the DFT relaxation tells the two apart. There Dy is trivalent, with its 4f electrons held in the core, so their levels are left out of the gap. The blank's layer has as many cations as this one. What HSE06 adds to the blank is taken from a blank with eight. No cell was tested for whether bonds still join the silica to the hafnia.", "check_against_measurements": "At this dose the method failed its check. With La, Al and Y, mean shifts from the blank were 0.165 V off, where predicting no shift gives 0.166, though the three came out in the measured order. From the stack with no layer, which wasn't the check's zero, they were 0.05 V off. The measured values were interpolated or scaled from other doses, and the other elements and quantities are unchecked at this one. Measured with Dy alone, in other stacks: about −0.25 V from a 1 nm cap, of which an unknown share reached the interface (Van Elshocht et al., Journal of Vacuum Science and Technology B 27, 209, 2009).", "limits": "There is no silicon channel, gate metal or fixed charge, and the layer was put at the interface by hand. The potentials have no explicit long-range electrostatics. PET-MAD's energies favour large dipoles more than r²SCAN's do, so it probably exaggerates differences between layers. The slab's free faces can set its gap. The melt's height is fixed by an assumed volume for each oxide, which the added thickness mostly repeats.", "note": "This is one small glass. Its step scatters from glass to glass by 0.6 to 1.2 V, depending on the layer, so only the mean of many is a prediction. A state's shares are as our DFT code divides it among the atoms, and another division would give other shares.", "caution": "Some of these results are doubtful; see the notes after them.", "zero_of_the_shifts": "The blank only adds HfO₂ to HfO₂, which should shift nothing, yet its vacuum step lies 0.21 ± 0.05 V from that of the stack with no layer, for an unknown cause. So the zero of these shifts is unsure by about that much, and those from the blank were mostly more negative than the measured ones. This layer's mean shift is negative from the blank and positive from the stack with no layer, so the calculation doesn't show which way it moves a threshold.", "threshold_shift_of_all_cells_V": {"mean": -0.096, "standard_error": 0.072, "cells": 127, "mean_from_the_stack_with_no_layer": 0.116}, "r2SCAN": {"vacuum_step_hafnia_less_silica_eV": -1.094, "slab_gap_eV": 4.304, "highest_filled_state_shares": {"O": 0.95, "Si": 0.02, "Hf": 0.01, "Dy": 0.03}, "lowest_empty_state_shares": {"O": 0.4, "Si": 0.0, "Hf": 0.6, "Dy": 0.0}, "threshold_shift_V": -0.744, "largest_force_left_eV_per_angstrom": 0.089, "dopants": {"Dy": {"effective_coordination_number": 4.66, "oxygen_bond_angstrom": 2.228, "share_of_its_oxygens_on_Si": 0.33, "share_of_its_oxygens_on_Hf": 0.67}}, "Si_O_Si_bridges": 45, "oxygens_on_one_Si": 6, "O_O_bonds": 0}, "structure_from_the_learned_potentials": {"cell_angstrom": [10.5, 10.5, 28.0], "elements": "O Si Si O O Si Si O O Si O O O O O O Si Si O O O O O Si O O O O O Si O O Si Si Si O O O O O Si O Si O O Si O Si O O O O O O Si Si Si O Si O Si O O O O O Si Si Si O O O O O O O Hf O O Hf Hf O Hf O Hf O O Hf O O O Hf O O Hf O Hf O O Hf O O O O Hf O O O Hf Hf O O O Hf O Hf O Hf O O O Hf O Hf O Hf O O O Hf O O Hf O O Hf O Hf O O O Hf O O O O O O Dy O Dy Dy Dy O", "tags": "0111011010010010000011001111000001011000110100110100011000110100110110001221211212112121121222211112112222122112222121112112211212111221221121221111111111", "positions_angstrom": [[3.617, 1.126, 7.443], [9.272, 0.179, 14.11], [7.324, 0.18, 11.729], [8.005, 0.653, 10.325], [2.63, 7.328, 5.616], [9.296, 5.842, 12.87], [1.471, 1.448, 10.903], [6.095, 4.151, 5.853], [4.492, 7.818, 16.723], [1.507, 3.139, 6.239], [9.418, 0.23, 6.07], [1.854, 8.361, 9.941], [2.141, 4.634, 6.0], [0.182, 6.115, 6.062], [6.035, 2.978, 10.263], [10.441, 2.784, 5.907], [6.279, 2.517, 6.043], [1.749, 6.162, 6.392], [7.219, 9.412, 6.922], [8.988, 1.961, 7.993], [2.165, 0.085, 11.622], [8.257, 0.616, 12.939], [2.459, 2.173, 5.342], [8.832, 9.543, 7.023], [9.636, 4.568, 13.731], [4.118, 8.888, 10.87], [6.99, 9.065, 12.022], [1.894, 8.251, 12.489], [9.32, 8.074, 6.626], [2.61, 7.685, 8.712], [4.846, 8.746, 6.383], [6.202, 2.205, 7.642], [6.778, 5.261, 6.844], [7.108, 7.465, 11.662], [9.443, 6.507, 6.998], [0.116, 1.126, 10.054], [5.914, 0.977, 11.94], [1.699, 2.822, 7.834], [9.465, 6.393, 8.63], [7.808, 2.2, 5.592], [0.252, 8.323, 12.597], [5.626, 6.929, 11.256], [3.26, 8.761, 6.159], [10.114, 8.136, 11.072], [5.09, 1.649, 5.327], [9.194, 1.832, 6.368], [2.726, 1.713, 9.912], [2.538, 9.048, 11.233], [9.324, 9.931, 8.521], [9.65, 5.629, 11.258], [3.969, 6.852, 9.025], [2.619, 8.9, 7.637], [6.53, 4.688, 8.343], [10.37, 9.719, 13.332], [5.774, 2.684, 11.847], [3.077, 2.262, 8.47], [6.088, 8.315, 7.289], [6.265, 6.781, 6.799], [9.428, 6.865, 10.207], [1.242, 2.542, 12.006], [3.602, 1.123, 5.812], [6.785, 3.44, 12.823], [8.343, 5.433, 6.499], [1.749, 6.509, 8.0], [7.761, 6.594, 12.883], [7.889, 7.303, 10.286], [5.746, 3.326, 8.72], [9.232, 0.874, 9.248], [4.953, 7.733, 10.016], [5.972, 8.356, 8.922], [3.092, 10.142, 5.309], [4.138, 3.494, 8.57], [1.993, 0.725, 17.026], [0.334, 7.871, 20.667], [0.383, 9.622, 22.622], [8.534, 9.767, 15.242], [1.749, 9.62, 21.147], [1.92, 7.849, 16.883], [4.415, 9.72, 18.319], [6.998, 2.614, 21.166], [0.584, 7.829, 18.412], [5.586, 0.868, 20.677], [9.209, 2.831, 16.282], [4.11, 2.244, 18.101], [9.59, 4.364, 22.258], [4.073, 9.732, 15.033], [8.442, 9.618, 22.687], [0.724, 4.337, 18.401], [4.604, 2.277, 15.316], [8.109, 4.363, 20.879], [9.797, 9.426, 18.244], [6.998, 6.114, 21.165], [3.184, 9.618, 22.682], [8.444, 6.118, 22.687], [1.749, 2.619, 21.144], [7.063, 7.923, 16.898], [5.574, 7.833, 18.515], [9.332, 1.256, 17.51], [2.118, 1.85, 14.646], [7.001, 9.616, 21.161], [1.684, 9.549, 19.027], [6.894, 9.594, 19.022], [5.628, 2.614, 22.638], [5.582, 4.363, 20.679], [1.748, 6.12, 21.147], [2.864, 7.871, 20.863], [7.78, 4.267, 15.913], [8.112, 7.866, 20.874], [9.588, 7.866, 22.257], [4.803, 4.118, 18.717], [6.932, 6.179, 18.991], [5.584, 7.859, 20.679], [8.442, 2.613, 22.691], [9.59, 0.867, 22.256], [5.628, 6.112, 22.638], [3.104, 9.478, 16.828], [0.332, 4.369, 20.666], [5.623, 0.951, 18.524], [2.856, 4.508, 15.176], [10.255, 7.05, 13.446], [0.385, 2.62, 22.623], [2.916, 2.668, 16.344], [6.454, 2.756, 19.057], [4.331, 4.368, 22.259], [5.627, 9.616, 22.628], [3.713, 5.891, 16.488], [1.398, 6.098, 19.084], [2.866, 0.868, 20.861], [9.202, 4.11, 18.087], [4.331, 7.867, 22.259], [2.787, 4.353, 17.708], [0.586, 3.49, 16.41], [0.552, 0.678, 18.478], [2.862, 4.372, 20.863], [0.384, 6.118, 22.624], [8.095, 9.814, 17.229], [0.337, 0.874, 20.665], [4.332, 0.866, 22.258], [5.324, 4.656, 16.88], [1.283, 2.543, 19.039], [8.115, 0.866, 20.871], [8.063, 5.641, 17.435], [3.185, 2.619, 22.674], [3.185, 6.121, 22.679], [6.723, 0.704, 16.923], [5.031, 6.222, 14.805], [4.318, 6.203, 18.627], [9.742, 1.618, 14.726], [5.742, 4.062, 14.621], [9.709, 6.666, 17.493], [3.776, 1.082, 13.637], [5.754, 8.182, 15.034], [1.074, 3.54, 13.874], [4.31, 2.873, 12.5]]}, "structure_after_r2SCAN": {"cell_angstrom": [10.5, 10.5, 28.0], "elements": "O Si Si O O Si Si O O Si O O O O O O Si Si O O O O O Si O O O O O Si O O Si Si Si O O O O O Si O Si O O Si O Si O O O O O O Si Si Si O Si O Si O O O O O Si Si Si O O O O O O O Hf O O Hf Hf O Hf O Hf O O Hf O O O Hf O O Hf O Hf O O Hf O O O O Hf O O O Hf Hf O O O Hf O Hf O Hf O O O Hf O Hf O Hf O O O Hf O O Hf O O Hf O Hf O O O Hf O O O O O O Dy O Dy Dy Dy O", "tags": "0111011010010010000011001111000001011000110100110100011000110100110110001221211212112121121222211112112222122112222121112112211212111221221121221111111111", "positions_angstrom": [[3.617, 1.126, 7.443], [9.303, -0.02, 13.953], [7.314, 0.082, 11.631], [7.938, 0.622, 10.231], [2.63, 7.328, 5.616], [9.288, 5.711, 12.84], [1.473, 1.397, 10.862], [6.095, 4.151, 5.853], [4.566, 7.588, 16.49], [1.507, 3.139, 6.239], [9.418, 0.23, 6.07], [1.862, 8.378, 9.925], [2.141, 4.634, 6.0], [0.182, 6.115, 6.062], [6.05, 2.925, 10.233], [10.441, 2.784, 5.907], [6.279, 2.517, 6.043], [1.749, 6.162, 6.392], [7.219, 9.412, 6.922], [8.988, 1.961, 7.993], [2.154, 0.036, 11.614], [8.352, 0.469, 12.756], [2.459, 2.173, 5.342], [8.832, 9.543, 7.023], [9.622, 4.438, 13.695], [4.138, 8.854, 10.89], [6.945, 8.982, 11.962], [1.959, 8.125, 12.45], [9.32, 8.074, 6.626], [2.61, 7.685, 8.712], [4.846, 8.746, 6.383], [6.202, 2.205, 7.642], [6.778, 5.261, 6.844], [7.112, 7.383, 11.629], [9.443, 6.507, 6.998], [0.095, 1.079, 10.056], [5.921, 0.886, 11.886], [1.699, 2.822, 7.834], [9.465, 6.393, 8.63], [7.808, 2.2, 5.592], [0.316, 8.156, 12.555], [5.634, 6.848, 11.21], [3.26, 8.761, 6.159], [10.181, 7.994, 11.039], [5.09, 1.649, 5.327], [9.194, 1.832, 6.368], [2.738, 1.622, 9.873], [2.553, 9.009, 11.229], [9.324, 9.931, 8.521], [9.598, 5.511, 11.222], [3.969, 6.852, 9.025], [2.619, 8.9, 7.637], [6.53, 4.688, 8.343], [10.462, 9.567, 13.244], [5.856, 2.594, 11.806], [3.077, 2.262, 8.47], [6.088, 8.315, 7.289], [6.265, 6.781, 6.799], [9.43, 6.775, 10.203], [1.282, 2.569, 11.878], [3.602, 1.123, 5.812], [6.915, 3.306, 12.75], [8.343, 5.433, 6.499], [1.749, 6.509, 8.0], [7.77, 6.532, 12.862], [7.906, 7.262, 10.266], [5.746, 3.326, 8.72], [9.218, 0.868, 9.236], [4.962, 7.712, 10.012], [5.972, 8.356, 8.922], [3.092, 10.142, 5.309], [4.138, 3.494, 8.57], [2.024, 0.432, 16.738], [0.424, 7.564, 20.359], [0.473, 9.315, 22.314], [8.521, 9.497, 14.98], [1.838, 9.313, 20.839], [2.038, 7.46, 16.599], [4.474, 9.454, 18.088], [7.087, 2.306, 20.857], [0.639, 7.513, 18.101], [5.676, 0.561, 20.369], [9.17, 2.59, 16.102], [4.13, 1.973, 17.906], [9.679, 4.057, 21.949], [4.107, 9.517, 14.837], [8.531, 9.311, 22.379], [0.741, 4.056, 18.14], [4.589, 2.018, 15.207], [8.199, 4.056, 20.571], [9.877, 9.13, 17.938], [7.087, 5.807, 20.857], [3.274, 9.311, 22.373], [8.533, 5.811, 22.379], [1.838, 2.312, 20.836], [7.136, 7.609, 16.612], [5.65, 7.547, 18.24], [9.342, 0.975, 17.306], [2.127, 1.665, 14.421], [7.09, 9.308, 20.853], [1.769, 9.233, 18.682], [6.973, 9.299, 18.723], [5.717, 2.307, 22.33], [5.672, 4.056, 20.371], [1.837, 5.813, 20.839], [2.953, 7.564, 20.555], [7.736, 3.989, 15.697], [8.202, 7.558, 20.566], [9.677, 7.559, 21.949], [4.84, 3.863, 18.439], [6.992, 5.885, 18.7], [5.673, 7.552, 20.37], [8.532, 2.306, 22.382], [9.679, 0.56, 21.948], [5.718, 5.805, 22.33], [3.148, 9.182, 16.63], [0.422, 4.062, 20.358], [5.666, 0.693, 18.232], [2.892, 4.28, 14.968], [10.304, 6.889, 13.396], [0.474, 2.312, 22.315], [2.881, 2.379, 16.183], [6.527, 2.464, 18.746], [4.42, 4.06, 21.951], [5.717, 9.309, 22.32], [3.662, 5.706, 16.274], [1.443, 5.81, 18.796], [2.956, 0.561, 20.553], [9.222, 3.888, 17.828], [4.421, 7.56, 21.951], [2.822, 4.097, 17.475], [0.594, 3.228, 16.177], [0.59, 0.379, 18.191], [2.952, 4.065, 20.555], [0.473, 5.811, 22.316], [8.148, 9.543, 16.972], [0.427, 0.566, 20.357], [4.422, 0.559, 21.95], [5.33, 4.462, 16.632], [1.342, 2.246, 18.721], [8.204, 0.559, 20.562], [8.085, 5.426, 17.102], [3.275, 2.312, 22.366], [3.275, 5.814, 22.37], [6.757, 0.412, 16.628], [4.963, 6.036, 14.555], [4.341, 5.962, 18.39], [9.765, 1.389, 14.594], [5.604, 3.87, 14.426], [9.781, 6.392, 17.15], [3.832, 0.896, 13.507], [5.779, 7.957, 14.782], [1.12, 3.457, 13.791], [4.426, 2.824, 12.525]]}, "notes_on_the_results": {"known_limit": "Where our DFT code holds a lanthanide's 4f shell in the core, it uses pslibrary's PAW files with an added f projector. That projector was set by agreement with VASP, so a repeat in VASP isn't wholly independent. "}, "run_times": ["melt and quench of 2 cells with the learned potential PET-MAD, 64 runs (154 atoms): 2,453 to 8,651 s each on 4 vCPUs (AMD EPYC, Intel Xeon).", "r²SCAN relaxation in our DFT code, 128 runs (154 atoms): 119 to 1,497 s each on 16 vCPUs (AMD EPYC, Intel Xeon).", "HSE06 single point in our DFT code, 4 runs (154 atoms): 420 to 805 s each on 16 vCPUs (AMD EPYC, Intel Xeon)."]}